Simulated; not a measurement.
{"formula": "Rh2ZnGa2", "space_group": "P4/mbm", "property": "orbital make-up of the electronic states", "method": {"name": "r²SCAN, with Löwdin's projections of the states", "program": "our DFT code", "known_error": "In our tests on 61 crystals, our DFT code and VASP agreed within 0.05 eV on a centre and 1 point on a share nine times in ten, but another choice of orbitals often changes a share by 10 to 60% of itself, and typically moves a centre by 0.1 eV, or by 0.3 for an early metal's d and 0.7 for a metal's p."}, "notes": ["Our DFT code projects the states on free atoms' orbitals, made orthogonal by Löwdin's method, and our own script averages over energy, so counts and shares are approximate.", "A shell's centre is the mean energy of the middle 80% of its filled states, over all its element's atoms, and its marks are the means around their 10% and 90% points. Its count includes its share of the bonds, so a formally empty shell has one too.", "In our tests against measurement (in arXiv:1505.05245 and arXiv:2007.11150), r²SCAN put the d states of Zn and Cd 1.6 to 3.2 eV too high.", "Energies are from the Fermi level, and states are counted down to −12 eV, or −17 for Zn 3d, Ga 4s and Ga 4p. A shell may have gaps between its marks, so its centre is a mean and needn't be a level. Weight in a distant band can pull a mark far out, and the centre too.", "Densities of states are of both spins, and are converged to about 5%, except beside narrow peaks and in dips. Those at the Fermi level are averaged over about 0.1 eV, so beside a steep edge they take in its tail.", "The rest of the states lies in shells that aren't named, such as most elements' outer s, or in no orbital, as between the atoms. Most metals' empty p shells aren't projected on, so their neighbours' counts and shares take in part of that weight."], "structure": {"cell": {"a": 6.991, "c": 2.98}, "sites": [["Rh", "4g", 0.1538, 0.6538, 0], ["Zn", "2a", 0, 0, 0], ["Ga", "4h", 0.3551, 0.8551, 0.5]], "relaxed_in": "r²SCAN", "starting_structure": "a calculated one from the Alexandria database"}, "values": {"filled_shells": {"Rh 4d": {"electrons_per_atom": 8.5, "centre_eV": -2.8, "lower_mark_eV": -5.1, "upper_mark_eV": -1.3}, "Zn 3d": {"electrons_per_atom": 10.0, "centre_eV": -7.47, "lower_mark_eV": -7.8, "upper_mark_eV": -7.0}, "Ga 4s": {"electrons_per_atom": 1.1, "centre_eV": -7.38, "lower_mark_eV": -9.7, "upper_mark_eV": -3.7}, "Ga 4p": {"electrons_per_atom": 2.3, "centre_eV": -4.02, "lower_mark_eV": -7.9, "upper_mark_eV": -0.9}}, "states_at_the_fermi_level_per_eV_per_atom": 0.35, "mean_states_per_eV_per_atom_in_ranges_from_the_fermi_level": {"−1.5 to 0 eV": 0.43, "−0.3 to 0 eV": 0.34, "0 to 0.3 eV": 0.33, "0 to 1.5 eV": 0.29}, "shares_at_the_fermi_level_percent": {"Rh 4d": 51, "Ga 4p": 30, "Ga 4s": 3, "the rest": 16}, "states_at_the_fermi_level_per_eV_per_atom_of_its_element": {"Rh 4d": 0.45, "Zn 3d": 0.009, "Ga 4s": 0.025, "Ga 4p": 0.27}}, "ground_state": {"method": "r²SCAN", "program": "our DFT code", "energy_above_hull_meV_per_atom": 74, "magnetic_order": "none"}, "notes_on_the_results": {"notes": ["Within 1.5 eV of the Fermi level the density of states, per eV and atom and averaged over about 0.1 eV, is highest (1.18) at the lower end of that range. Within 1.5 eV of the Fermi level it is lowest (0.19) at the upper end of that range."]}, "run_times": {"this_property": ["Our DFT code, r²SCAN single point with density of states (10 atoms, 300 k-points, 2,200-point k-mesh for the density of states): 17 s on 16 vCPUs (AMD EPYC)."]}}